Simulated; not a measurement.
{"formula": "RhPt", "space_group": "R-3m", "property": "plasma frequency and Fermi velocity", "method": {"name": "r²SCAN", "program": "The DFT code and BoltzTraP2 26.3.1", "known_error": "In our tests on 28 metals, its plasma frequencies missed the measured ones by 13% in the median and were mostly too high, most of all in the magnets Fe and FeSn, at 1.7 and 2.6 times the measured."}, "notes": ["BoltzTraP2 interpolated the bands from 4925 irreducible k-points. The sums over the Fermi surface are at 300 K, without spin–orbit coupling. The plasma frequency is Drude's, unscreened. All electrons are taken to have one mean free path λ, which isn't calculated. Correlations that make electrons heavier are left out."], "structure": {"cell": {"a": 2.743, "c": 13.37}, "sites": [["Rh", "3a", 0, 0, 0], ["Pt", "3b", 0, 0, 0.5]], "relaxed_in": "r²SCAN", "starting_structure": "a calculated one from the Materials Project"}, "values": {"plasma_frequency_eV": 8.63, "rms_fermi_velocity_1e5_m_per_s": 5.04, "resistivity_times_mean_free_path_1e-16_ohm_m2": 3.64, "lowest_plasma_frequency_eV": 8.51, "highest_plasma_frequency_eV": 8.87, "resistivity_times_mean_free_path_along_best_axis_1e-16_ohm_m2": 3.64, "resistivity_times_mean_free_path_along_worst_axis_1e-16_ohm_m2": 3.65}, "ground_state": {"method": "r²SCAN", "program": "dft", "energy_above_hull_meV_per_atom": 26, "magnetic_order": "none"}, "notes_on_the_results": {"notes": ["The plasma frequency is 8.51 eV in the ab plane and 8.87 along c, with a root mean square of 8.63. On their own k-mesh, these sums have 1.63 states per eV and atom at the Fermi level.", "The resistivity times λ is 3.65 × 10⁻¹⁶ Ω m² in the ab plane and 3.64 along c, with a harmonic mean of 3.64.", "The remaining notes are on the crystal's structure and ground state.", "The crystal lies 26 meV per atom above another structure of this formula, one from Alexandria in space group I4_1/amd."]}, "run_times": {"this_property": ["r²SCAN single point with band energies, 8 runs (2 atoms, 1,372 k-points): from 4 s (bands at 320 k-points) to 12 s (bands at 1,794 k-points) on 4 vCPUs, summing to 55 s.", "BoltzTraP2, band interpolation and Boltzmann transport, 3 runs (2 atoms, 7 bands): from 16 s (290 irreducible k-points) to 26 s (1,794 irreducible k-points) on 4 vCPUs (AMD EPYC), summing to 58 s.", "BoltzTraP2, band interpolation and Boltzmann transport (2 atoms, 7 bands, 4,925 irreducible k-points): 2.1 min on 32 vCPUs (AMD EPYC).", "Together these used 74 vCPU-minutes."]}}